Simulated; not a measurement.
{"formula": "Cu2CdSiTe2S2", "space_group": "Fmm2", "property": "point defect", "of": {"defect": "Te vacancy"}, "method": {"name": "DD-RSH-CAM supercell at one k-point, with the atoms held where r²SCAN left them after a search in PBEsol, and corrected for its size", "program": "VASP 6.6.1, with our DFT code for the band gap and the permittivities, and pydefect 0.10.1 for the correction", "known_error": "Seven anion vacancies' levels were 0.2 eV from measured ones on average."}, "notes": ["Charges from +2 to 0 were calculated, in a supercell of 48 atoms whose images lie 10.7 Å apart. There, at one mean-value k-point, away from Γ, VASP relaxed six defect structures with PBEsol, and then, with r²SCAN, the best at each charge that the defect held. A relaxation stops, often at its first step in the second functional, once it is predicted to gain under 4 meV more in the first or 8 meV in the second, and that gain is counted. One that runs out of steps may have up to 50 meV left. The size correction (after Kumagai and Oba) uses a static permittivity of 10.9 to 12.3 by axis.", "Only the nearest neighbours are listed, so longer bonds may be left out.", "The remaining notes are on the crystal's structure and ground state.", "r²SCAN puts Cu's and Ag's filled d levels too high, so such a compound's gap is typically 0.6 to 1.1 eV too narrow, and can close."], "caution": "Some of these results are doubtful; see the notes after them.", "structure": {"cell": {"a": 8.194, "b": 8.265, "c": 11.006}, "sites": [["Cu", "8b", 0.25, 0.25, 0], ["Cd", "4a", 0, 0, 0.2079], ["Si", "4a", 0, 0, 0.7114], ["Te", "8c", 0, 0.231, 0.859], ["S", "8d", 0.2143, 0, 0.5947]], "relaxed_in": "r²SCAN", "starting_structure": "a calculated one from the Open Quantum Materials Database"}, "values": {"host_band_gap_eV": 1.32, "stable_charges": [0], "further_charges_may_be_stable": true, "transition_levels": []}, "ground_state": {"method": "r²SCAN", "program": "our DFT code", "energy_above_hull_meV_per_atom": 77, "magnetic_order": "none"}, "notes_on_the_results": {"notes": ["VASP then ran DD-RSH-CAM on one of the defect's structures and on the perfect cell, with the atoms held. Those are the states that were stable in r²SCAN or might become so, and the hybrid hasn't tested any other charge. The valence-band top is the perfect cell's highest level, moved by r²SCAN's step from its k-point to the true top, and the gap of 1.3 eV is DD-RSH-CAM's by our DFT code. These values leave out spin–orbit coupling, which narrows the ground state's gap by 0.02 eV. DD-RSH-CAM's share of exact exchange falls from 100% at short range to 11% at long range, which is the inverse of the crystal's electronic permittivity, and is half way between at 0.4 Å. In our tests DD-RSH-CAM gives Cu₂O its measured gap, but makes those of CuCl, CuBr and CuI 0.5 to 0.8 eV too wide.", "The defect is neutral at every Fermi level, with no level found in the gap. No positive state was found to be stable in the gap. No negative state was found to be stable in the gap.", "Counting from the valence-band top, the study from r²SCAN's energies, in HSE06's gap of 1.2 eV, has no level in the gap.", "At a charge of 0, one Cd atom nearby moves 1.0 Å towards the site, and then has 1 Si at 2.73 Å, 2 S at 2.82 to 2.88 Å, 1 Te at 3.13 Å and 2 Cu at 3.45 Å.", "No run was made at a negative charge, since the search stops where PBEsol shows no level of the defect's own for more electrons, so such a state isn't ruled out."]}, "run_times": {"this_property": ["Our DFT code, r²SCAN DFPT permittivity and Born charges with their ground state (8 atoms, 200 k-points, further k-points of its own for the field's response): 69 s on 16 vCPUs (AMD EPYC).", "Our DFT code, RPA@r²SCAN dielectric matrix at one q-point with its ground state (8 atoms, 4 k-points, 777 empty bands, 150 eV screening cutoff): 35 s on 16 vCPUs (Intel Xeon).", "Our DFT code, DD-RSH-CAM single point (8 atoms, 75 k-points): 74 s on 16 vCPUs (Intel Xeon).", "Our DFT code, DD-RSH-CAM's screened stand-in single point with band energies (8 atoms, 75 k-points, bands at 1 k-point): 41 s on 16 vCPUs (AMD EPYC).", "Our DFT code, r²SCAN single point (8 atoms, 4×4×4 k-mesh): 12 s on 4 vCPUs (AMD EPYC).", "Our DFT code, HSE06 single point with band energies (8 atoms, 75 k-points, bands at 1 k-point): 56 s on 16 vCPUs (AMD EPYC).", "Our DFT code, r²SCAN single point with band energies (8 atoms, 5×5×5 k-mesh, bands at 4 k-points): 17 s on 4 vCPUs (AMD EPYC).", "Our DFT code, r²SCAN DFPT Γ-point phonons, permittivity and Born charges with their ground state (8 atoms, 200 k-points, further k-points of its own for the field's response): 84 s on 16 vCPUs (AMD EPYC).", "pydefect, finite-size charge corrections, 3 runs: 2 to 3 s each on 4 vCPUs, summing to 7 s.", "Its runs, timed or not, include those on the perfect crystal, and the semilocal search for the defect's structures."]}}